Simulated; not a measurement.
{"formula": "PmMo3(BO3)4", "space_group": "R32", "property": "refractive index and optical absorption", "method": {"name": "r²SCAN+U by independent particles, moved to HSE06's gap, without excitons, local fields, phonons or spin–orbit coupling", "program": "our DFT code", "known_error": "We have no test on magnets or with 4f electrons held in the core, and in our tests on 54 other crystals with direct gaps over 1.2 eV, it missed the refractive index measured below the gap by 3% on average."}, "notes": ["In a magnet one shift for all transitions is crude, and those within an ion's own shell, which colour many such crystals, are missing. The 4f electrons of Pm are held in the core, so every transition from or to them is missing, and the real crystal can absorb light below these onsets.", "The onsets share the error of HSE06's gap. In our one test on a magnet of a 4d or 5d metal HSE06's gap was about 2 eV wider than the measured one, and in 44 magnetic insulators of 3d metals it missed by 0.7 eV on average.", "The remaining notes are on the crystal's structure and ground state.", "Pm is calculated as trivalent, with its 4f electrons held in the core, so their moment and levels are left out. Its PAW file is pslibrary's, regenerated with an added f projector that was set by agreement with VASP.", "The gap in r²SCAN+U may be too narrow, but a U on Mo or W can also open a gap in a crystal that is really a metal.", "r²SCAN+U can choose the wrong magnetic order, or give one to a crystal that really has none."], "caution": "Some of these results are doubtful; see the notes after them.", "values": {"refractive_index_at_long_wavelengths": 1.96, "electronic_permittivity": 3.85, "refractive_index_at_589_nm": 2.01, "refractive_index_at_589_nm_by_polarisation": {"across c": 2.03, "along c": 1.96}, "birefringence_at_long_wavelengths": 0.073, "birefringence_at_589_nm": 0.079, "abbe_number": 30, "onset_of_direct_absorption_at_1_per_μm_eV": 4.03, "onset_above_band_gap_eV": 0.1, "onset_of_direct_absorption_at_10_per_μm_eV": 4.45, "direct_absorption_at_589_nm_per_μm": 0, "efficiency_of_an_ideal_solar_cell_0.5_μm_thick_by_direct_absorption_percent": 0.0}, "structure": {"cell": {"a": 9.822, "c": 8.009}, "sites": [["Pm", "3a", 0, 0, 0], ["Mo", "9d", 0.5509, 0, 0], ["B", "3b", 0, 0, 0.5], ["B", "9e", 0.4467, 0, 0.5], ["O", "9e", 0.5874, 0, 0.5], ["O", "9e", 0.8605, 0, 0.5], ["O", "18f", 0.0212, 0.2113, 0.1748]], "relaxed_in": "r²SCAN+U (U = 2.7 eV on Mo)", "starting_structure": "a calculated one from the Alexandria database"}, "ground_state": {"method": "r²SCAN+U", "program": "our DFT code", "energy_above_hull_meV_per_atom": 32, "magnetic_order_without_4f_moments": "antiferromagnetic"}, "notes_on_the_results": {"notes": ["Every transition is moved down by 0.30 eV, which makes the least direct gap 3.99 eV, as in HSE06. The band gap in HSE06 is 3.93 eV, and without phonons nothing is absorbed between the two.", "The transition across r²SCAN+U's least direct gap is weak: its Kane energy 2|p|²/m is 0.01 eV, as a mean over polarisations (0.02 across c and 0.01 along c). The first transition at that point whose mean Kane energy is 1 eV or more lies 2.31 eV higher.", "Some polarisation reaches 1 per μm at 4.02 eV, and at 4.14 eV all of them do, a spread of 0.12 eV. By axis, it is first reached at 4.02 eV across c and 4.14 eV along c.", "Up to 11 eV, the mean ε₂, smoothed by 0.1 eV, has peaks of 1.2 at 4.6 eV and 5.1 at 8.1 eV.", "The order of its spins splits polarisations that the given structure makes alike, so the spread of the onsets is unsure, and the birefringence may owe something to that order.", "HSE06 can hold up moments and open a false gap in a compound of a 4d or 5d metal that is really a metal, as many ruthenates and molybdates are.", "The remaining notes are on the crystal's structure and ground state.", "A U works against bonds between atoms of Mo or W, and favours moments in their place. In this crystal, atoms of Mo or W have moments, and their polyhedra share edges or faces. Not all such neighbours really bond. But if these do, their moments, their couplings and the gap may be false, and a form with shorter bonds may be more stable. An oxide may also seem much more stable than it is: of 36 with such moments, the U lowered the energy above the hull in 28, and by over 100 meV per atom in 11."]}, "run_times": {"this_property": ["Our DFT code, HSE06 single point with band energies (40 atoms, 12 k-points, bands at 7 k-points, spin-polarised): 7.5 min on 16 vCPUs (Intel Xeon).", "Our DFT code, PBEsol+U single point (40 atoms, 9 k-points, spin-polarised): 11 s on 4 vCPUs (AMD EPYC).", "Our DFT code, HSE06 single point (40 atoms, 12 k-points, spin-polarised): 4.4 min on 16 vCPUs (Intel Xeon).", "Our DFT code, r²SCAN+U single point with independent-particle optics (40 atoms, 108 k-points, 281 bands, k·p interpolation between the k-points, spin-polarised): 6.0 min on 16 vCPUs (Intel Xeon).", "Our DFT code, r²SCAN+U single point with independent-particle optics (40 atoms, 108 k-points, 1 k-point for the optics, 103 empty bands, spin-polarised): 2.0 min on 16 vCPUs (Intel Xeon).", "Together these used 5.3 vCPU-hours."]}}